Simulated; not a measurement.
{"material": "amorphous Al₄₄Ta₃₉Hf₁₇ oxide", "nominal_atomic_percent": {"Al": 14.79, "Hf": 5.71, "O": 66.39, "Ta": 13.11}, "how_its_cells_were_made": "The learned potential PET-MAD-S 1.6 cooled 6 melts of about 101 atoms (starting temperature 3800 to 4500 K) at 83 to 98 K/ps, with its pressure corrected to DFT's, to 45% of their starting temperature, and then to 300 K in a few ps. VASP, in r²SCAN+rVV10 without spin, then relaxed each glass's atoms and volume at 0 K. Springs kept the hot anions from pairing. So fast a quench leaves more disorder than a real glass has, and the composition may really crystallise or unmix.", "cell": "Number 6 of 6. One cell's values scatter about the glass's.", "atoms_in_the_cell": {"Al": 15, "Hf": 6, "O": 67, "Ta": 13}, "structure": {"method": "A learned potential's quench, last relaxed in r²SCAN+rVV10 by our DFT code.", "cubic_cell_side_angstrom": 10.659, "positions_angstrom": {"Al": [[5.68, 10.08, 9.83], [0.15, 3.44, 9.5], [6.73, 10.34, 6.54], [5.74, 5.88, 3.2], [3.89, 8.18, 1.06], [6.52, 6.15, 6.15], [9.12, 1.66, 7.47], [9.68, 5.8, 7.78], [2.44, 3.68, 0.73], [6.63, 7.76, 0.32], [1.26, 2.72, 6.57], [9.98, 9.64, 6.13], [4.57, 2.27, 9.41], [10.31, 3.6, 2.22], [10.21, 10.66, 9.41]], "Hf": [[1.41, 8.01, 7.8], [0.67, 6.81, 2.61], [1.2, 8.7, 0.29], [9.0, 2.04, 4.54], [7.97, 3.05, 10.08], [2.44, 5.3, 8.84]], "O": [[5.31, 1.19, 2.05], [8.05, 9.18, 6.36], [5.43, 2.32, 5.05], [8.83, 10.14, 2.26], [5.01, 7.34, 3.95], [10.02, 10.65, 4.58], [7.37, 1.9, 3.2], [4.63, 5.94, 9.47], [7.85, 3.59, 5.46], [6.69, 7.55, 9.18], [9.99, 5.39, 1.96], [7.32, 4.99, 10.55], [3.64, 2.52, 2.95], [8.81, 9.52, 9.53], [3.65, 3.76, 9.78], [0.54, 8.81, 2.51], [9.97, 6.8, 4.17], [8.09, 7.13, 1.02], [4.62, 4.64, 4.01], [2.05, 3.56, 5.26], [6.61, 9.93, 3.6], [5.66, 7.53, 6.81], [10.22, 2.31, 6.22], [3.74, 4.69, 1.42], [7.74, 2.65, 8.11], [2.04, 5.95, 3.78], [10.05, 8.12, 7.19], [10.21, 4.97, 6.29], [3.44, 9.12, 7.73], [9.95, 1.85, 9.2], [2.53, 1.95, 0.46], [2.42, 7.41, 9.57], [6.49, 9.97, 8.27], [7.68, 1.16, 6.17], [0.03, 7.11, 0.49], [3.22, 6.54, 7.37], [4.44, 9.43, 2.23], [0.11, 10.55, 0.57], [2.32, 1.28, 6.61], [1.45, 3.74, 2.28], [6.19, 4.36, 2.18], [3.16, 9.78, 4.44], [0.86, 9.45, 9.09], [2.84, 9.79, 0.56], [2.42, 7.39, 1.52], [9.65, 3.9, 3.87], [8.17, 6.24, 6.76], [1.26, 4.54, 10.42], [9.45, 4.52, 9.06], [0.76, 6.13, 8.14], [6.64, 9.56, 0.61], [7.72, 1.36, 0.45], [4.62, 0.72, 10.19], [10.1, 1.86, 2.73], [9.84, 0.08, 7.54], [9.63, 3.5, 0.55], [9.1, 6.89, 9.14], [7.07, 5.95, 4.45], [5.8, 4.69, 6.83], [5.41, 6.79, 1.31], [1.39, 3.5, 8.14], [1.9, 0.54, 2.67], [1.31, 9.37, 6.2], [5.11, 10.16, 5.85], [5.08, 2.1, 7.76], [5.89, 3.08, 10.33], [4.74, 8.55, 10.12]], "Ta": [[5.53, 2.8, 3.24], [8.22, 8.4, 8.23], [9.19, 5.88, 0.22], [7.23, 0.26, 1.91], [4.58, 7.57, 8.34], [2.74, 4.24, 3.72], [6.36, 2.95, 6.63], [3.01, 10.28, 6.23], [9.04, 5.4, 4.95], [3.39, 0.69, 1.51], [4.98, 9.17, 4.03], [0.04, 10.64, 2.6], [5.26, 4.82, 0.26]]}}, "density": {"method": "The volume that VASP's r²SCAN+rVV10 gave after the learned potential's quench.", "known_error": "It was 4% from the measured density (root mean square) in 45 oxide glasses and dense films.", "g_per_cm3": 6.72}, "thermal_conductivity": {"method": "Calculated by the harmonic theory of Allen and Feldman, in r²SCAN+rVV10 without spin, by our plane-wave PAW DFT code. That relaxed the cell's atoms again at its volume, to 0.003 eV/Å, and found its force constants by perturbation theory, at 500 eV and Γ. They were interpolated to 4×4×4 wavevectors, with the long-ranged forces of the Born charges. A mode's diffusivity sums its couplings to the others by the heat flux, and we gave that sum's delta function a Gaussian's standard deviation of 1.3 meV, which is four spacings of the lower half of the modes. The modes have Bose–Einstein statistics, and the structure is frozen at every temperature. Anharmonicity, the long free paths of sound waves, any electrons' heat and a film's interfaces are left out.", "known_error": "It usually reads low, and it failed its check on films. For about 55 bulk oxide glasses at room temperature, it gave a median 0.8 of the measured value, and 0.65 to 1.1 for eight in ten. About a quarter of those were measured as diffusivities, which we multiplied by our own heat capacities. For 19 oxide and nitride films the median was 0.8 too, but that range was 0.5 to 1.6, and it predicted the changes between one laboratory's films no better than assuming none. In–Zn and In–Ga–Zn oxides read 0.45 to 0.75, and no oxide of Hf or Zr could be checked. Other temperatures are nearly unchecked, and the cold values can be much lower still, as Si₃N₄'s was at 100 K.", "at_300_k_w_per_m_k": 0.827, "along_x_y_and_z_at_300_k_w_per_m_k": [0.797, 0.886, 0.799], "by_temperature_w_per_m_k": {"100 K": 0.368, "150 K": 0.53, "200 K": 0.657, "250 K": 0.754, "300 K": 0.827, "400 K": 0.924, "500 K": 0.981, "600 K": 1.02}}, "dielectric_response": {"method": "Perturbation theory in r²SCAN+rVV10 by our DFT code, on a shifted 2×2×2 mesh, with the ions' part from the harmonic modes at Γ. One soft mode can dominate that part in a cell.", "known_error": "These weren't themselves checked against measurements. In 356 oxide cells both constants were a median 2% above those of a method in VASP, whose static constant erred by about 25% against measured oxides. That one was 1.6 to 1.8 times too high for five of nine films with much La or Zr, and only 0.4 to 0.6 of the four highest measured constants, those of Nb₂O₅, SrTa₂O₆, LaLuO₃ and a bismuth borate.", "electronic_dielectric_constant": 3.84, "static_dielectric_constant": 16.3, "mean_born_charges_e": {"Al": 3.1, "Hf": 4.8, "O": -2.23, "Ta": 5.71}}, "run_times": ["r²SCAN+rVV10 relaxation, perturbation theory with a field and Allen–Feldman sums in our DFT code (101 atoms): 535 s on 16 vCPUs (AMD EPYC)."]}